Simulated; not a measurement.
{"formula": "MgCo6As2P2", "space_group": "Amm2", "property": "band gap", "method": {"name": "HSE06, without phonons or spin–orbit coupling", "program": "dft", "known_error": "In our tests HSE06 closed several narrow gaps, of up to 0.3 eV, and an optical one of 0.75 eV. A zero can also be false where the real crystal has a lower symmetry."}, "notes": ["The run keeps the crystal's symmetry, so it could miss a gap that needs orbitals or charges to order.", "The remaining notes are on the crystal's structure and ground state.", "r²SCAN puts the magnetic metals Cr, Fe and Co too low in energy beside many of their compounds, so one that has been made can seem unstable, most of all where that element is among its competing phases.", "r²SCAN can give a metal moments that are too large, or that the real one lacks, and can choose the wrong order."], "caution": "Some of these results are doubtful; see the notes after them.", "structure": {"cell": {"a": 3.417, "b": 6.6, "c": 11.649}, "sites": [["Mg", "2a", 0, 0, 0], ["Co", "2a", 0, 0, 0.4563], ["Co", "2b", 0.5, 0, 0.7764], ["Co", "4d", 0, 0.1948, 0.2466], ["Co", "4e", 0.5, 0.2016, 0.5907], ["As", "4e", 0.5, 0.2282, 0.3952], ["P", "2a", 0, 0, 0.6512], ["P", "2b", 0.5, 0, 0.1738]], "relaxed_in": "r²SCAN", "starting_structure": "a calculated one from the Open Quantum Materials Database"}, "values": {"band_gap_eV": 0.0, "sizes_of_the_largest_moments_within_atomic_spheres_μB": {"Co": 1.48, "P": 0.1}}, "ground_state": {"method": "r²SCAN", "program": "dft", "energy_above_hull_meV_per_atom": 48, "band_gap_eV": 0.0, "magnetic_order": "antiferromagnetic", "kind_of_order_is_decided_in_this_method": false}, "notes_on_the_results": {"notes": ["The moments change markedly in HSE06: one on Co is 1.47 μB, against 0.63 μB in r²SCAN.", "In a metal a hybrid usually overstates the moments of d electrons, so the larger moment needn't be the right one.", "The remaining notes are on the crystal's structure and ground state.", "The magnetic order is undecided, since the lowest states are too close to rank with confidence."]}, "run_times": {"this_property": ["HSE06 single point with band energies (22 atoms, 64 k-points, bands at 7 k-points, spin-polarised): 3.1 min on 32 vCPUs (AMD EPYC).", "HSE06 single point (22 atoms, 64 k-points, spin-polarised): 4.2 min on 16 vCPUs (AMD EPYC).", "Together these used 2.8 vCPU-hours."]}}